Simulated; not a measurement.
{"formula": "Au2ZrAl", "space_group": "Fm-3m", "property": "surface energy and work function", "of": {"face": "(1 1 1)", "terminations": ["half a plane of Au, with Zr at 0.95 Å beneath it as cut", "half a plane of Au, with Al at 0.95 Å beneath it as cut"]}, "method": {"name": "r²SCAN on a slab", "program": "dft", "known_error": "In our r²SCAN tests, work functions were 0.2 eV too low on average and up to 0.7 (37 faces of 16 crystals), and five elements' mean surface energies within 21% of measurement; compounds' are untested."}, "notes": ["The surface stress is rough: in our test on one face of a metal, it went from 0.8 to 1.9 N/m with the mesh and the thickness.", "The cut leaves half of one plane on each side, and a face that ends in a whole plane can have very different values.", "The cut breaks 15.9 Au–Al (2.86 Å), 15.9 Au–Au (3.31 Å), 15.9 Au–Zr (2.86 Å) and 15.9 Zr–Al (3.31 Å) bonds per nm², for the two new faces together.", "The slab's two sides differ, so its energy and stress are their means, and any pair of numbers is in the order of the terminations.", "The slab is bare and stoichiometric. A learned potential (PET-OMat) chose its cut and starting positions, from which r²SCAN relaxed it, with its middle held. A reconstruction may have been missed, and no other thickness was tried.", "The values leave out spin–orbit coupling."], "structure": {"cell": {"a": 6.61}, "sites": [["Au", "8c", 0.25, 0.25, 0.25], ["Zr", "4a", 0, 0, 0], ["Al", "4b", 0.5, 0.5, 0.5]], "relaxed_in": "r²SCAN", "starting_structure": "a calculated one from the Materials Cloud three-dimensional crystals database, as copied in the data set Massive Atomic Diversity", "slab": {"atoms": 32, "thickness_A": 15.3, "surface_cell": {"a": 4.67, "b": 8.1, "gamma": 90.0}}}, "values": {"mean_surface_energy_J_per_m2": 1.31, "work_function_eV": [4.12, 4.38], "mean_tensile_surface_stress_averaged_over_directions_N_per_m": 2.6, "outer_atoms_move_out_from_slab_middle_A": [{"Au": -0.42}, {"Au": -0.32}]}, "ground_state": {"method": "r²SCAN", "program": "dft", "energy_above_hull_meV_per_atom": 39, "magnetic_order": "none"}, "notes_on_the_results": {"notes": ["Another cut of this face gives 1.25 J/m², as the mean of its two sides.", "Another cut of this face gives 1.3 J/m²."]}, "run_times": {"this_property": ["The learned potential PET-OMat, first guess at the structure, which DFT may not use (4 atoms): 12 s on 4 vCPUs (Intel Xeon).", "The learned potential PET-OMat, screening and relaxations of candidate slabs, 3 runs (at most 112 atoms): from 31 s (1 face) to 2.3 min (8 faces) on 16 vCPUs (AMD EPYC), summing to 3.6 min.", "r²SCAN relaxation in a fixed cell (28 atoms, 48 k-points, cell with vacuum, 7 steps): 3.0 min on 4 vCPUs (Intel Xeon 6975P-C).", "r²SCAN relaxation in a fixed cell, 5 runs (cell with vacuum): from 20 s (16 atoms, 64 k-points, 5 steps) to 2.0 min (32 atoms, 40 k-points, 6 steps) on 16 vCPUs (Intel Xeon), summing to 4.9 min.", "r²SCAN single point, 3 runs: from 18 s (4 atoms, 2,880 k-points) to 2.2 min (28 atoms, 108 k-points, cell with vacuum) on 4 vCPUs, summing to 3.5 min.", "r²SCAN single point, 6 runs: from 14 s (16 atoms, 144 k-points, cell with vacuum) to 57 s (32 atoms, 84 k-points, cell with vacuum) on 16 vCPUs, summing to 3.4 min.", "r²SCAN single point (4 atoms, 2,448 k-points): 46 s on 4 vCPUs (AMD EPYC 7R43).", "Together these used 3.7 vCPU-hours.", "These runs were for 6 cuts of its faces together."]}}